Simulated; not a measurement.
{"formula": "SrAu2P4", "space_group": "Fddd", "property": "Seebeck coefficient against doping and temperature", "of": {"carriers": "holes"}, "method": {"name": "Boltzmann equation at a constant relaxation time, on r²SCAN's bands with spin–orbit coupling", "program": "The DFT code and BoltzTraP2 26.3.1", "known_error": "In our tests on 18 doped crystals with gaps under 1 eV in r²SCAN, it missed 76 measured coefficients by 24 μV/K in the median, and nine in ten by under 100. Our checks add no k-points between the lines that a note describes, so a value can occasionally be off by several times what they show, above all where many bands cross near an edge, as in a supercell."}, "notes": ["Each mass is that of one parabolic band with as many holes and the same conductivity or Seebeck coefficient. Those are of the holes alone, and count the undoped crystal's own among them.", "While one sign of carrier conducts, the coefficient depends on how the relaxation time changes with energy, and not on its length. The second set of values has scattering in proportion to the density of states, which in doped crystals missed measurements by more, nearly always falling short, and sometimes had the wrong sign.", "The highest power factor is sought among the dopings of 10¹⁷ to 10²¹ per cm³ that give the coefficient the carriers' own sign, and leave the Fermi level within 0.5 eV of the gap.", "Doping only moves the Fermi level in the static crystal's bands, which is crude at 10²¹ per cm³. Phonon drag and polarons are left out, and whether the crystal can be so doped or so heated isn't calculated."], "caution": "Some of these results are doubtful; see the notes after them.", "structure": {"origin_choice": 2, "cell": {"a": 6.182, "b": 9.184, "c": 21.999}, "sites": [["Sr", "8a", 0.125, 0.125, 0.125], ["Au", "16g", 0.125, 0.125, 0.2949], ["P", "32h", 0.0551, 0.014, 0.5476]], "relaxed_in": "r²SCAN", "starting_structure": "a calculated one, made by putting other elements into a structure from the Materials Project or the Crystallography Open Database and relaxing it with the learned potential PET-OMat"}, "values": {"net_doping_per_cm3": [1e+18, 1e+19, 1e+20, 1e+21], "seebeck_coefficient_microvolt_per_K": {"300 K": [397, 318, 126, 17], "600 K": [88, 185, 179, 34], "900 K": [65, 89, 173, 50]}, "seebeck_coefficient_with_scattering_by_density_of_states_microvolt_per_K": {"300 K": [269, 311, 120, 10], "600 K": [90, 173, 169, 20], "900 K": [130, 144, 171, 30]}, "seebeck_coefficient_by_axis_microvolt_per_K": {"a": {"300 K": [413, 318, 125, 16], "600 K": [132, 213, 180, 33], "900 K": [104, 124, 180, 49]}, "b": {"300 K": [414, 319, 126, 19], "600 K": [88, 187, 181, 36], "900 K": [55, 81, 172, 51]}, "c": {"300 K": [-584, -206, 114, 64], "600 K": [-387, -421, -409, 169], "900 K": [-334, -343, -415, 253]}}, "conductivity_over_relaxation_time_1e18_per_ohm_m_s": {"300 K": [0.12, 0.93, 9.0, 67], "600 K": [1.5, 1.8, 8.7, 66], "900 K": [5.0, 5.2, 9.6, 65]}, "conductivity_over_relaxation_time_by_axis_1e18_per_ohm_m_s": {"a": {"300 K": [0.22, 1.7, 17, 120], "600 K": [2.5, 3.2, 16, 120], "900 K": [8.5, 9.0, 18, 120]}, "b": {"300 K": [0.13, 1.0, 10, 78], "600 K": [1.6, 2.0, 9.8, 77], "900 K": [5.7, 5.9, 11, 75]}, "c": {"300 K": [0.0058, 0.0013, 0.0066, 0.057], "600 K": [0.24, 0.15, 0.024, 0.084], "900 K": [0.69, 0.61, 0.22, 0.15]}}, "undoped_seebeck_coefficient_microvolt_per_K": {"300 K": 112, "600 K": 74, "900 K": 62}, "undoped_seebeck_coefficient_with_scattering_by_density_of_states_microvolt_per_K": {"300 K": -106, "600 K": 79, "900 K": 128}, "undoped_seebeck_coefficient_by_axis_microvolt_per_K": {"a": {"300 K": 160, "600 K": 120, "900 K": 102}, "b": {"300 K": 159, "600 K": 74, "900 K": 52}, "c": {"300 K": -514, "600 K": -383, "900 K": -333}}, "undoped_conductivity_over_relaxation_time_1e18_per_ohm_m_s": {"300 K": 0.072, "600 K": 1.4, "900 K": 5.0}, "undoped_conductivity_over_relaxation_time_by_axis_1e18_per_ohm_m_s": {"a": {"300 K": 0.12, "600 K": 2.5, "900 K": 8.5}, "b": {"300 K": 0.074, "600 K": 1.6, "900 K": 5.7}, "c": {"300 K": 0.015, "600 K": 0.25, "900 K": 0.7}}, "undoped_carriers_of_each_sign_per_cm3": {"300 K": 4.4e+17, "600 K": 1e+19, "900 K": 3.8e+19}, "fermi_level_below_the_valence_band_top_eV": {"300 K": [-0.1, -0.04, 0.04, 0.38], "600 K": [-0.12, -0.1, 0.02, 0.37], "900 K": [-0.11, -0.1, -0.01, 0.37]}, "conductivity_mass_in_electron_masses": {"300 K": [0.3, 0.3, 0.31, 0.42], "600 K": [0.32, 0.32, 0.33, 0.42], "900 K": [0.34, 0.34, 0.35, 0.44]}, "seebeck_mass_in_electron_masses": {"300 K": [1.2, 1.2, 1.0, 0.58], "600 K": [0.96, 0.96, 0.9, 0.57], "900 K": [0.84, 0.84, 0.81, 0.56]}, "highest_power_factor_over_relaxation_time_1e10_W_per_m_K2_s": {"300 K": 15, "600 K": 28, "900 K": 38}, "doping_at_that_power_factor_per_cm3": {"300 K": 6e+19, "600 K": 1e+20, "900 K": 2e+20}, "seebeck_coefficient_at_that_power_factor_microvolt_per_K": {"300 K": 169, "600 K": 159, "900 K": 139}, "gap_of_these_bands_eV": 0.21}, "ground_state": {"method": "r²SCAN", "program": "dft", "energy_above_hull_meV_per_atom": 22, "magnetic_order": "none"}, "notes_on_the_results": {"notes": ["The undoped crystal's own electrons and holes change the coefficient by 10 μV/K or more up to 10¹⁸ per cm³ at 300 K, up to 10¹⁹ at 600 K and up to 10²⁰ at 900 K, and the second set's often at heavier doping and lower temperature too. Those values hang on the gap, and on giving electrons and holes the same relaxation time. r²SCAN usually makes a gap too narrow. HSE06 gives these bands a gap of 0.45 eV.", "The bands have a gap of 0.21 eV, against a gap of 0.16 eV without spin–orbit coupling.", "Within 0.3 eV of their top, the valence bands have maxima at the zone-boundary point k = (0.5, 0.5, 0.5) (2 valleys). Here k is in the reciprocal axes of the conventional cell. Valleys with a barrier of under 15 meV between them count as one. Where two bands cross, the interpolation can make the crossing look like a valley.", "The sums count the calculated bands' states within 1.2 eV of the band edges, with BoltzTraP2's limit on the Fermi function's argument (fd._FD_XMAX) set to 60. For the second set, our script finds the mean squared velocity at each energy in bins of 0.005 meV, on up to eight randomly shifted k-meshes.", "BoltzTraP2 interpolated the bands from 854 k-points that symmetry leaves distinct, and misses further points near the edges by about 1 meV. The crystal's lattice planes lie up to 11.0 Å apart, so each k-point near a band edge was put on a line of 12 across the zone, at right angles to those planes. As a check, the sums were repeated with lines of half as many, and with a Fourier series that is smoother from one line to the next, and on a coarser mesh of the interpolated bands, each time with other random shifts. That changes the given tables of Seebeck coefficients and conductivities by 5% or less, with a coefficient's size taken as at least 86 μV/K and at most 500.", "The undoped values hang on the gap, and the coefficient above all on the assumption that electrons and holes have the same relaxation time. At 300 K the two sets disagree even in its sign, so the bands alone don't settle it.", "The values without an axis are for grains of all orientations side by side. It can conduct under 5% as well along c as it does at best, so the coefficient there is of little use, and a few carriers of the other sign can set it.", "The remaining notes are on the crystal's structure and ground state.", "In r²SCAN, a gap as narrow as this crystal's is often half the real one, or less."]}, "run_times": {"this_property": ["r²SCAN+SOC single point with band energies, 4 runs (14 atoms, 64 k-points): from 24 s (bands at 30 k-points) to 72 s (bands at 159 k-points) on 16 vCPUs, summing to 3.2 min.", "r²SCAN+SOC single point with band energies, 2 runs (14 atoms, 64 k-points, bands at 172 k-points): 2.2 to 3.1 min each on 16 vCPUs (Intel Xeon).", "BoltzTraP2, band interpolation and Boltzmann transport, 4 runs (14 atoms, 7 bands): from 18 s to 29 s (both of those: 854 irreducible k-points) on 4 vCPUs, summing to 92 s.", "BoltzTraP2, band interpolation and search for valleys (14 atoms, 7 bands, 516 irreducible k-points): 10 s on 4 vCPUs (Intel Xeon).", "Together these used 2.4 vCPU-hours."]}}